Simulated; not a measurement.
{"formula": "C19H11Cl2N3O2S", "space_group": "P-1", "property": "Bader charges", "method": {"name": "r²SCAN+rVV10, with Bader's analysis of the density", "program": "our DFT code", "known_error": "In our tests on over 100 crystals, our DFT code's and VASP's mean charges of an element differed by 0.01 e in the median, and by about 0.3 e at most, in perchlorates, where our DFT code's match a calculation with all the electrons."}, "notes": ["Sites are numbered by element in the order of the structure's list, and are given only where an element's atoms differ by 0.05 e or more.", "A Bader charge is not an oxidation state: in a salt it's usually smaller, and in an alloy it also counts how the atoms share the space.", "Our own script averages the atoms' charges, and gives any maximum of the density on a bond between two like atoms of a non-metal or metalloid to those atoms.", "The remaining notes are on the crystal's structure and ground state.", "In a crystal of molecules, the gap in r²SCAN+rVV10 was typically 35 to 45% narrower than by G₀W₀ in our tests."], "structure": {"cell": {"a": 8.43, "b": 10.576, "c": 10.457, "alpha": 102.18, "beta": 89.04, "gamma": 112.96}, "sites": [["C", "2i", 0.0174, 0.473, 0.2924], ["C", "2i", 0.0155, 0.6549, 0.6676], ["C", "2i", 0.0286, 0.1797, 0.4488], ["C", "2i", 0.0839, 0.317, 0.4137], ["C", "2i", 0.0969, 0.5038, 0.7911], ["C", "2i", 0.1371, 0.917, 0.2331], ["C", "2i", 0.1522, 0.6051, 0.3313], ["C", "2i", 0.2121, 0.8395, 0.2832], ["C", "2i", 0.2346, 0.0582, 0.2371], ["C", "2i", 0.2568, 0.6073, 0.865], ["C", "2i", 0.2607, 0.7347, 0.9401], ["C", "2i", 0.3009, 0.296, 0.5637], ["C", "2i", 0.3822, 0.9018, 0.3369], ["C", "2i", 0.4042, 0.1225, 0.292], ["C", "2i", 0.405, 0.5787, 0.8642], ["C", "2i", 0.4095, 0.8309, 0.0145], ["C", "2i", 0.4428, 0.1975, 0.9863], ["C", "2i", 0.4449, 0.3235, 0.0632], ["C", "2i", 0.477, 0.0437, 0.3416], ["H", "2i", 0.0058, 0.8655, 0.19], ["H", "2i", 0.1375, 0.7422, 0.7049], ["H", "2i", 0.1398, 0.0859, 0.5597], ["H", "2i", 0.1456, 0.7573, 0.9443], ["H", "2i", 0.1772, 0.1182, 0.1964], ["H", "2i", 0.2697, 0.64, 0.3922], ["H", "2i", 0.4053, 0.4809, 0.8063], ["H", "2i", 0.4122, 0.9286, 0.0743], ["H", "2i", 0.3898, 0.9097, 0.6186], ["H", "2i", 0.4439, 0.8407, 0.3701], ["H", "2i", 0.4796, 0.2329, 0.2944], ["O", "2i", 0.1085, 0.9215, 0.5898], ["O", "2i", 0.4242, 0.3102, 0.6315], ["N", "2i", 0.0389, 0.3703, 0.7992], ["N", "2i", 0.1136, 0.6945, 0.2756], ["N", "2i", 0.1516, 0.1775, 0.5317], ["S", "2i", 0.2885, 0.4295, 0.4886], ["Cl", "2i", 0.2602, 0.0754, 0.8922], ["Cl", "2i", 0.2611, 0.3586, 0.0726]], "relaxed_in": "r²SCAN+rVV10", "starting_structure": "a measured one from the Crystallography Open Database"}, "values": {"mean_charges_e": {"C": 0.22, "H": 0.13, "O": -1.22, "N": -1.0, "S": 0.17, "Cl": -0.22}, "charges_of_unlike_sites_e": {"C1": 0.02, "C2": 0.03, "C3": 1.5, "C4": -0.2, "C5": 0.57, "C6": -0.01, "C7": 0.43, "C8": 0.31, "C9": -0.04, "C10": 0.01, "C11": -0.02, "C12": 1.48, "C13": -0.01, "C14": -0.05, "C15": 0.02, "C16": 0.02, "C17": 0.09, "C18": 0.09, "C19": -0.03, "H1": 0.11, "H2": 0.1, "H3": 0.55, "H4": 0.07, "H5": 0.06, "H6": 0.14, "H7": 0.12, "H8": 0.1, "H9": 0.08, "H10": 0.1, "H11": 0.05, "N1": -0.71, "N2": -0.93, "N3": -1.34}, "mean_basin_volumes_Å3": {"C": 9.7, "H": 5.8, "O": 18.2, "N": 13.0, "S": 25.4, "Cl": 30.3}}, "ground_state": {"method": "r²SCAN+rVV10", "program": "our DFT code", "energy_above_hull_meV_per_atom": 304, "magnetic_order": "none"}, "notes_on_the_results": {"notes": ["The remaining notes are on the crystal's structure and ground state.", "Its volume ends 6% smaller than in the measured structure from which it began. The calculation leaves out thermal and zero-point expansion."]}, "run_times": {"this_property": ["Our DFT code, r²SCAN+rVV10 single point with Bader charges (76 atoms, 60 k-points): 98 s on 16 vCPUs (Intel Xeon)."]}}